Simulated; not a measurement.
{"formula": "Cu4Te2SeS", "space_group": "I-42m", "property": "electric field gradients and quadrupole couplings", "method": {"name": "r²SCAN", "program": "dft", "known_error": "In our tests on 74 crystals, 83 quadrupole couplings of various elements lay typically 10% from the measured ones, and within 25% four times in five, though small ones can be far off."}, "notes": ["The gradients are for atoms at rest. Vzz is the tensor's principal value of largest size. A coupling is the size of eQVzz/h, for the isotope's tabulated quadrupole moment Q (Stone, IAEA, INDC(NDS)-0833, 2021).", "Spin–orbit coupling is left out, which can move the gradients at and beside Te. In our tests it moved some heavy elements' by next to nothing, and Bi's in Bi₂Se₃ by over half."], "caution": "Some of these results are doubtful; see the notes after them.", "values": {"sites": {"Cu": {"Vzz_1e21_V_per_m2": -4.12, "asymmetry": 0.77, "Vzz_axis": "at 21° to its shortest bond (to S)", "isotope": "63Cu", "quadrupole_coupling_size_MHz": 21.9, "highest_NQR_line_MHz": 12.0}, "Te": {"Vzz_1e21_V_per_m2": -16.4, "asymmetry": 0.0}, "Se": {"Vzz_1e21_V_per_m2": 7.5, "asymmetry": 0.0}, "S": {"Vzz_1e21_V_per_m2": 2.05, "asymmetry": 0.0, "isotope": "33S", "quadrupole_coupling_size_MHz": 3.44, "highest_NQR_line_MHz": 1.72}}}, "structure": {"cell": {"a": 5.49, "c": 11.411}, "sites": [["Cu", "8i", 0.24, 0.24, 0.3933], ["Te", "4d", 0, 0.5, 0.25], ["Se", "2a", 0, 0, 0], ["S", "2b", 0, 0, 0.5]], "relaxed_in": "r²SCAN", "starting_structure": "a calculated one from the Alexandria database"}, "ground_state": {"method": "r²SCAN", "program": "dft", "energy_above_hull_meV_per_atom": 9, "magnetic_order": "none"}, "notes_on_the_results": {"notes": ["By Löwdin's projections, Cu's d orbitals hold 9.67 electrons, and dxy + dx²−y² − (dxz + dyz)/2 − dz² is +0.01, with z along the axis of Vzz. These counts move charge from anions to cations, so they compare only between sites with like neighbours, and to about 0.03 electron. A positive imbalance makes Vzz more positive, but uneven p orbitals, which aren't counted, often outweigh it.", "At Te, Se and S, a coarser mesh of k-points may change the gradient by up to a quarter, or by 0.04 × 10²¹ V/m² where it is small."]}, "run_times": {"this_property": ["r²SCAN single point with electric field gradients (8 atoms, 2,304 k-points): 22 s on 16 vCPUs (AMD EPYC).", "r²SCAN single point with electric field gradients (8 atoms, 1,024 k-points): 42 s on 4 vCPUs (AMD EPYC).", "r²SCAN single point (8 atoms, 600 k-points): 33 s on 4 vCPUs (AMD EPYC).", "Together these used 11 vCPU-minutes."]}}